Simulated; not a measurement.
{"formula": "Na3Sc2PaTe6", "space_group": "C2/m", "property": "band gap", "method": {"name": "HSE06, without phonons or spin–orbit coupling", "program": "dft", "known_error": "In our tests HSE06 left no gap in two magnets that are measured to have one of about 1 eV or more."}, "notes": ["The calculation keeps the crystal's symmetry, so it could miss a gap that needs orbitals or charges to order, or atoms to pair.", "The remaining notes are on the crystal's structure and ground state.", "Few compounds of Pa have been made, so a missing competing phase is likelier than usual.", "A partly filled 5f shell has several states in r²SCAN, and a calculation can end in one that is up to 0.1 eV per atom above the lowest, with another gap and another ranking of the magnetic orders. In our tests, r²SCAN's volumes for metals with moments on uranium, plutonium or americium ran from 6% too small to 15% too large.", "The ground state's moments on protactinium are the spins alone, without the orbital moments that spin–orbit coupling brings. The real moments on protactinium, and their order, may be quite different, and in many such metals they vanish.", "DFT can miss strong correlation in the 5f bands of protactinium, so the real states at the Fermi level may be quite different.", "r²SCAN+rVV10 can give a metal moments that are too large, or that the real one lacks, and can choose the wrong order."], "caution": "The crystal's structure or ground state is in some doubt; see the notes after the results.", "values": {"band_gap_eV": 0.0}, "structure": {"cell": {"a": 7.412, "b": 12.864, "c": 7.852, "beta": 108.45}, "sites": [["Na", "2a", 0, 0, 0], ["Na", "4g", 0, 0.3386, 0], ["Sc", "4h", 0, 0.1671, 0.5], ["Pa", "2d", 0, 0.5, 0.5], ["Te", "4i", 0.2297, 0, 0.7298], ["Te", "8j", 0.2506, 0.3266, 0.7311]], "relaxed_in": "r²SCAN+rVV10", "starting_structure": "a calculated one from the Alexandria database"}, "ground_state": {"method": "r²SCAN+rVV10", "program": "dft", "energy_above_hull_meV_per_atom": 20, "band_gap_eV": 0.0, "band_gap_with_spin_orbit_eV": 0.0, "magnetic_order": "ferromagnetic", "kind_of_order_is_decided_in_this_method": false}, "notes_on_the_results": {"notes": ["It isn't counted as a half-metal in HSE06: the minority spin has a gap of 1.82 eV, but the Fermi level lies at or beyond its upper edge.", "The remaining notes are on the crystal's structure and ground state.", "The magnetic order is undecided, since an order that lay near or below parallel spins in rougher runs has no final run on this structure."]}, "run_times": {"this_property": ["HSE06 single point with band energies, 2 runs (12 atoms, 48 k-points, bands at 12 k-points, spin-polarised): 19 min to 1.7 h each on 32 vCPUs (Intel Xeon).", "PBEsol+U single point, 3 runs (12 atoms, 8 k-points, spin-polarised): 29 s to 7.4 min each on 4 vCPUs (Intel Xeon), summing to 13 min.", "PBEsol+U search for the lowest filling of the orbitals (12 atoms, 8 k-points, spin-polarised, light settings): 2.5 min on 4 vCPUs (Intel Xeon).", "Together these used 67 vCPU-hours."]}}